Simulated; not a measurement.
{"formula": "TiCuAl", "space_group": "Cmcm", "property": "magnetic ground state among collinear orders", "method": {"name": "r²SCAN", "program": "dft", "known_error": "On metals with no moment on V to Ni or in an f shell in our tests, it told rightly whether a magnet has a net moment or is an antiferromagnet in 4 of 7, gave moments to 7 of 18 that have no magnetic order, and made weak magnets' moments several times too large. Its competing phases and elements may have used any of our builds. Put on one zero, their energies agreed within 0.13 meV per atom in nine of ten, but about one magnetic run in fifty ended in another state."}, "notes": ["The moments are spins alone, and a site's is that within a sphere whose radius is about 0.4 of its atom's shortest bond.", "The polarisation is averaged over about 0.1 eV."], "caution": "Some of these results are doubtful; see the notes after them.", "values": {"magnetic_order": "ferromagnetic", "kind_of_order_is_decided_in_this_method": false, "net_moment_μB_per_formula_unit": 0.29, "magnetisation_T": 0.078, "site_moments_μB": {"Ti": 0.23}, "spin_polarisation_at_fermi_level_percent": 3, "list_of_orders": [{"order": "parallel spins", "energy_meV_per_magnetic_atom": 0}, {"order": "spins opposed in half of the Ti–Ti pairs at 2.83 Å and half at 4.32 Å", "energy_meV_per_magnetic_atom": 2.6}, {"order": "spins opposed in none of the Ti–Ti pairs at 2.83 Å and all at 4.32 Å", "energy_meV_per_magnetic_atom": 2.7}, {"order": "no moments", "energy_meV_per_magnetic_atom": 3.3}]}, "structure": {"cell": {"a": 4.073, "b": 10.362, "c": 4.071}, "sites": [["Ti", "4c", 0, 0.0944, 0.25], ["Cu", "4c", 0, 0.7542, 0.25], ["Al", "4c", 0, 0.404, 0.25]], "relaxed_in": "r²SCAN", "starting_structure": "a calculated one from the Alexandria database"}, "ground_state": {"method": "r²SCAN", "program": "dft", "energy_above_hull_meV_per_atom": 48}, "notes_on_the_results": {"notes": ["By their coarse meshes of k-points, the list's energies can be several meV off.", "The crystal lies 48 meV per atom above another structure of this formula, one from our own calculations in space group Cmcm too but with its atoms arranged differently.", "The magnetic order is undecided, since the lowest states are too close to rank with confidence. The values are for one of them. DFT often gives a metal weak moments that the real one lacks, so this one's may not be real.", "This is the lowest state found from ten collinear starts. The list's distances and energies, per Ti, are from rougher runs with fewer k-points, on the structure relaxed from parallel spins. With the two compared states relaxed and with the full k-points, the best other state lies 1.9 meV per Ti higher."]}}